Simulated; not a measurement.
{"film": "ZrAl3", "face": "D0₂₃-ZrAl₃(110)", "precursor": "Zr(CH3)2Cp2", "co_reactants": ["Al(N(CH3)2)3", "H2"], "abbreviations": {"CpH": "cyclopentadiene, C5H6", "Cp": "cyclopentadienyl, C5H5"}, "about": "A calculated cycle of thermal atomic layer deposition (ALD), in growth on one face of the film itself, so it says nothing of nucleation on another material. Its values are calculated, and use a measurement only where they say so. The precursor and the process may never have been tried, and volatility wasn't calculated. * marks an adsorbed species, (g) a gas and (s) a solid. Formulas show which atoms are joined, and no multiple bonds.", "caveat": "In rev-vdW-DF2's tests of this slab with Cl, CO and an adatom, a finer k-mesh than the energies' moved an energy of adsorption by up to 0.03 eV (1.9%), a wider cell (where the site was the same) by 0.01 eV (0.7%), and more held layers by 0.05 eV (3.6%), where the percentages are of those energies' mean size. The film is taken to be this form of the crystal, though it may grow in another, or be amorphous.", "series": ["Thermal ALD on D0₂₃-ZrAl₃(110) with Al(N(CH3)2)3 and then H2, in which the metal's precursor changes", "Thermal ALD on D0₂₃-ZrAl₃(110) from Zr(CH3)2Cp2, in which the co-reactant changes", "Thermal ALD from Zr(CH3)2Cp2 and Al(N(CH3)2)3 and then H2, in which the film or its face changes"], "conditions": "Zr(CH3)2Cp2 at 10 Pa for 2 s, then Al(N(CH3)2)3 at 100 Pa for 10 s, then H2 at 100 Pa for 10 s, each followed by 5 s in vacuum. Single Al(N(CH3)2)3 units are in equilibrium with larger molecules, which are taken to land as such units with no barrier.", "method": {"slab": "The slab was cut from the crystal at rev-vdW-DF2's lattice (a = 4.007, c = 17.296 Å), and is 8.6 Å thick, with its lowest 57% of atoms held and Al outermost. In rev-vdW-DF2 it had the lowest surface energy of 26 endings of 5 low-index faces that aren't polar, each in its smallest cell, at chemical potentials midway between those of the film's equilibria with its two neighbouring solids.", "dft": "Plane-wave PAW DFT in our DFT code. Each adsorbed fragment and each step was calculated alone on a slab about 11 to 14 Å wide. Learned potentials proposed poses and paths, and rev-vdW-DF2 gave the structures and the adsorbates' harmonic vibrations. r²SCAN+rVV10, optB88-vdW and RPBE are single points on those. optB88-vdW is close kin to rev-vdW-DF2, so their agreement shows little. RPBE has no dispersion, and can leave a molecule unbound on those structures, which acts as a false barrier to its landing, so its kinetics means little for bulky precursors.", "network": "The steps were listed by rule: the loss of each ligand, the scissions of small fragments, chosen transfers of H and of ligands, and the ways to volatile products. A step outside that list may be faster. A metal complex or silane that any of our cycles doses is taken only in the pose in which it lands, even where a step makes it on the face. Some have a form that is lower by 0.2 to about 2 eV, so such a step can be far too slow. A larger ligand breaks down only by the one or two routes that a rough search with the learned potential PET-MAD found easiest, and takes H in one order. That choice matters: for one Ru precursor, adding other cycles' carbon fragments cut the growth 7 to 600 times, and the precursor's own deposition thousands of times. The co-reactant by itself runs on all this cycle's steps, which depend on the precursor's ligands, so its own deposit, and whether growth counts as self-limited, can differ greatly between cycles on one face.", "rates": "Harmonic transition-state theory, on the adsorbates' own modes less a saddle's lowest, with those under 50 cm⁻¹ raised to that, and ideal gases with their full entropy. There's no tunnelling, and equivalent paths count once. Diffusion and a molecule's landing in its adsorbed state are assumed to have no barrier. An atom joins or leaves a solid, with no barrier, as a bare adatom. On a flat face a lone one usually lies well above the solid, so the last ligand may leave more easily at a real step or island. A metal atom can also do so with one of the face's O, as at a kink, and in a further run with one halogen. Either can give etching, which may or may not be real. Where DFT's layers of a compound film's own elements, or of Al or Zn, gather into islands, atoms also pass straight between those and the solids, which can speed etching as well as growth, though a step's values are a lone adatom's. Other atoms first have to leave theirs.", "simulation": "Our own mean-field rate equations, with 15 sites a nm² and nothing fitted to measurements, ran from the clean face for up to 100 cycles. Residues can go on building up for thousands, so even a growth that isn't marked as still changing may later fall, or stop. By-products never return, one with a metal, Si or B but no C or H leaves no faster than its vapour pressure in that functional allows (where it isn't also a reactant, and the calculated solids and 100 Pa of O2 can make it up; RPBE's is often many powers of ten above the others', and can give false etching), and the face keeps its structure. In a cycle, residues stay on top and block the face, and a solid that their chemical potentials favour is only noted. The precursor was also run by itself, on the steps that all its cycles on this face share, and once more with its metal's carbides, nitrides, oxides and phosphides free to grow and one atomic layer of the film within reach. Any carbon of its own can also become graphite, with no barrier, in a third such run, and in no other. In those three its own O, and its N except on a nitride, are crowded as its other fragments are. No other solid has a surface of its own, so the model can miss the growth of an oxide that ends a real window. The cycles ended sooner only where they repeated exactly, or were very slow to integrate. Any others are marked as still changing if their deposit varied by over 5% plus 0.005 atoms a nm² in the last 30, unless they swing. A swing's mean can depend on the time steps. The metal and each calculated compound of the film's two elements can grow, with no barrier to nucleation or to mixing, though a bare metal atom reaches a compound only through its pure solid, and one atomic layer of the earlier film can react in each cycle, or in the whole of a reactant's run by itself. Many windows rest on that depth. Bare foreign adatoms that are under 1e-20 a site name no solid, unless the face also holds islands of them, or bare carbon chains.", "crowding": "A fragment's binding weakens as in DFT's layers of it, or of one with the same two or more atoms other than H, and steeply beyond the densest, which a small cell can make too sharp for a large ligand. Any other, and NH3, is raised by the layer's spreading pressure times its van der Waals footprint, and if it's volatile by at most its binding. Any attraction in DFT's layers is left out, unless single atoms gather into islands. A gas with a calculated vapour pressure counts as volatile above 1e-4 Pa, a sharp switch that can itself start or stop the growth. Only this cycle's own layers lend their curves, so another cycle on this face may crowd the same fragment differently. A molecule that may lie on top of the layer takes almost no room, so one that evaporates slowly can pile up past a layer. A metal complex's saddle is raised as its reactants are, and any other by the mean of its two sides. There are no hydrogen bonds between unlike species, so NH3 and H2O are hindered too much. In 5678 of our rev-vdW-DF2 calculations of a fragment or a saddle in a layer of another, made after this rule was chosen, the mean rise was 0.52 eV, and 0.80 eV by this rule, whose mean error was 0.50 eV (77% of the rises' mean size). 40% of those layers were of O, CO, Cl or F, and 75% on pure metals. A full layer can jam, since a step's products need their whole size in it, which can give a false lack of growth. Growth can be very sensitive to those sizes: making one residue 7% smaller cut one cycle's a hundredfold, and giving fragments that differ only in H their own sizes, in place of one, moved some onsets by over 200 K, in several functionals alike. The model also assumes that H crowds only H, that bare metal atoms crowd only each other, that a co-reactant's own O, N, halogen, Si, B, Al or Zn species crowd only each other (but for O beside a halide or oxide precursor), and that all the rest crowd each other. In DFT's layers those groups do crowd each other. The assumption stands in for a real layer's defects and for reactions on top of it, so the groups' amounts can add up to more than a real face holds. One further run has a single group. Where a layer was calculated in two cells, and its lone fragment binds more strongly in the wider one than in the narrower, that gain is left out, as is any smaller repulsion."}, "checks_against_measurements": ["This model missed our pass mark against published processes (70% of each outcome right, and temperatures within 50 K, better than guessing their median and 75% in order). So did an earlier version, whose cases guided its changes. It ran at its own doses, on flat faces, and is fitted to no case, but wasn't built blind to any. Growth counted, self-limited or not, at any temperature that the paper tried, unless one foreign solid stayed favoured. The figures are rev-vdW-DF2's. Its new cases are too few for a pass. Of 6 processes that grew the metal, it grew it in 3, but all of those are just old cases with one more dose. In 6 that grew an oxide or a nitride, it grew no metal, but nothing else either. For 7 precursors, its temperatures of decomposition were a mean 219 K from the published ones (42% of the absolute temperature; +162 K with its sign), or 120 K (23%; +40 K) if their carbon can become graphite, against 85 K for guessing their median. Many of the published ones are only upper bounds, and one is disputed. On the old cases, which are no test of the changes, it grew the metal in 19 of the 24 that did (RPBE in 4, and rev-vdW-DF2 in 2 if every adsorbate crowds every other), and wrongly in 3 of the 11 that didn't. It was off by 78 K (16%; +58 K) in 18 lowest reported temperatures of growth, against 47 K for guessing, and by 267 K (50%; +255 K) in 8 of decomposition, or 126 K (24%; +37 K) with graphite, against 86 K. Temperatures outside 50 to 650 °C count as those ends, and without graphite 9 of the 15 precursors didn't decompose below 650 °C. Most of the processes that grew the metal burn the ligands of Ru, Rh or Ir, and none confirms the model's growth from a chloride, or of a silicide or an aluminide.", "The model also missed our pass mark on published processes for Co, Cu, Ni, Pt, W and four nitrides, with no silicide or aluminide among them. They were listed beforehand, but the model was then changed after runs on closely related cycles, and a few weren't calculated. In rev-vdW-DF2 it grew the metal in 13 of 15 that did (7 if every adsorbate crowds every other, and 4 in RPBE), though two of those were only a Cu precursor's own decomposition. The count stayed at 13 until more of nitrogen's steps were added, which made it 14, but that came after these results had been seen, so the gain is no test. It grew the metal in just 2 of 12 more that had been set aside as poorer tests. It grew a conducting nitride in 2 of 10 that did, and only from 450 °C. Of 28 that gave an oxide, another nitride or nothing, it wrongly grew the conductor in 11 (4 with that crowding), and nothing in 14. With O₂ or O₃ as the only co-reactant, all 12 processes of Co, Cu, Ni and W really gave oxides, but it gave the metal in 7. It was off by a mean 122 K (23% of the absolute temperature; +89 K with its sign) in 11 lowest reported temperatures of growth, most of all on the nitrides, against 79 K for guessing their median. In 11 temperatures of decomposition, many only bounds and none on Cu or Ni, it was off by 264 K (51%; +264 K), or 135 K (26%; +84 K) with graphite, against 66 K. Those figures count as 650 °C the 2 that didn't grow below that, and the 7 that didn't decompose (1 with graphite).", "Against the tabulated enthalpies of 26 whole reactions of 12 precursors (halides, carbonyls and RuO₄), for each molecule of precursor, the mean absolute error was 1.57 eV (47% of the mean size) in rev-vdW-DF2, 1.59 (47%) in r²SCAN+rVV10, 1.94 (57%) in optB88-vdW and 1.76 (52%) in RPBE. Every one was too far uphill in every method, so the methods' spread doesn't show this error. VASP repeated three of them in all but RPBE, and was a further 0.05 to 0.36 eV uphill (2% to 13% of the error). In rev-vdW-DF2, 93 differences between them of over 0.3 eV (5.1 on average) were 15% off, and 95% had the right sign. So rev-vdW-DF2 missed our pass mark (0.5 eV and 15%). For 3 that burn two precursors' ligands, the mean absolute error was 5.53 eV (8.9% of the mean size) in rev-vdW-DF2, 4.46 (7.1%) in r²SCAN+rVV10, 5.67 (9.1%) in optB88-vdW and 4.88 (7.8%) in RPBE. So rev-vdW-DF2 missed our pass mark (the same).", "Against 15 barriers of small molecules on Ru, Rh, Ir and NiAl, derived from measurements (three are those of functionals that match molecular beams, one of them RPBE), the mean absolute error was 0.41 eV (46% of the mean size) in rev-vdW-DF2, 0.50 (55%) in r²SCAN+rVV10, 0.35 (39%) in optB88-vdW and 0.16 (18%) in RPBE. On average rev-vdW-DF2 put the 7 from the gas 0.56 eV (77%) too low, the 5 splittings on the surface 0.29 eV (31%) too low and the 3 recombinations 0.28 eV (22%) too high. In rev-vdW-DF2, 29 differences between them of over 0.2 eV (0.87 on average) were 58% off, and 86% had the right sign. So rev-vdW-DF2 missed our pass mark (0.2 eV and 25%, with differences under 50% off and 85% right in sign). RPBE met it. Trends between faces are barely tested. No measured case had a halogen, a precursor or a large ligand, or was on Mo or a silicide.", "Against 9 binding energies of H, O and small molecules on Ru, Rh and Ir, derived from measurements, the mean absolute error was 0.33 eV (29% of the mean size) in rev-vdW-DF2, 0.49 (43%) in r²SCAN+rVV10, 0.33 (29%) in optB88-vdW and 0.29 (25%) in RPBE. In rev-vdW-DF2, all of them were too strong. RPBE's error is mostly that of NH₃ and two alkanes, which it binds too weakly or not at all. In rev-vdW-DF2, 7 differences between them of over 0.2 eV (0.61 on average) were 25% off, and 100% had the right sign. So rev-vdW-DF2 missed our pass mark (0.2 eV and 25%, with differences under 50% off and 85% right in sign). Trends between faces are barely tested. No measured case had a halogen, a precursor or a large ligand, or was on Mo or a compound."], "this_network": {"fragments": 90, "steps": {"with a saddle": 139, "with no saddle on their lowest proposed path": 2, "with an estimated top": 3}, "layers": 17}, "how_steps_are_given": "Each functional's list is the reaction energy and the barrier (electronic, in eV), and log10 of the rate constant per second at 200, 300 and 400 °C. All are for the bare face, and count from reactants that lie apart, so crowding changes them. A rate is the constant times each reactant's coverage, and a landing's is for one site at its dose's pressure. The bonds and the prefactor are rev-vdW-DF2's, and the prefactor goes with the electronic barrier at 300 °C. The lists of fastest steps rank only scissions, chosen transfers and desorption, and not additions or most other reverse steps, which may be faster.", "cycle": {"simulation": "rev-vdW-DF2's at 400 °C", "outcome": "the cycles deposit an excess of the co-reactant's metal, with solid AlN favoured; the co-reactant by itself, from the clean face, goes on depositing its own metal", "route": "A closed route for one unit of film, which doesn't run at any useful rate. It's pieced together from the commonest steps in any of that simulation's cycles, with a preference for taking up a co-reactant and for ordinary by-products. On balance this route takes up no H2. It builds more of a large ligand than it takes up, by running that ligand's breakdown backwards. That is unlikely to be real, as the listed steps can make few other large molecules.", "net": {"reaction": "Zr(CH3)2Cp2(g) + 27/10 [Al(N(CH3)2)3]2(g) → ZrAl3(s) + 12/5 AlCp(g) + 81/5 CH3NCH2(g) + 101/10 H2(g)", "electronic energy, and free energy at 200, 300 and 400 °C with each gas at 1 bar, in eV": {"rev-vdW-DF2": [31.86, 10.12, 6.32, 2.5], "r²SCAN+rVV10": [35.66, 13.92, 10.12, 6.3], "optB88-vdW": [33.01, 11.27, 7.47, 3.65], "RPBE": [24.02, 2.28, -1.52, -5.34]}, "agreement": "The functionals disagree on the sign at 300 °C, where they differ by up to 11.64 eV, or 183% of its mean size."}, "doses": [{"dose": "Zr(CH3)2Cp2", "sum": "Zr(CH3)2Cp2(g) + Al* → AlCp(g) + Zr(Cp)* + 2/5 cyclo[CCCHCHCH]* + 12/5 H2(g)", "steps": [{"step": "Zr(CH3)2Cp2(g) → Zr(CH3)2Cp2*", "rev-vdW-DF2": [-0.76, 0.0, 3.7, 3.7, 3.6], "r²SCAN+rVV10": [-0.85, 0.0, 3.7, 3.7, 3.6], "optB88-vdW": [-0.83, 0.0, 3.7, 3.7, 3.6], "RPBE": [0.2, 0.2, -4.5, -3.9, -3.4]}, {"step": "Zr(CH3)2Cp2* → Zr(CH3)Cp2* + CH3*", "rev-vdW-DF2": [-0.8, 0.63, 7.1, 8.2, 9.0], "r²SCAN+rVV10": [-0.68, 0.6, 7.4, 8.5, 9.2], "optB88-vdW": [-0.77, 0.6, 7.4, 8.5, 9.2], "RPBE": [-0.49, 0.52, 8.3, 9.2, 9.8], "bonds_at_the_saddle": "Zr–C 3.63 Å", "log10_prefactor": 13.7}, {"step": "Zr(CH3)Cp2* → ZrCp2* + CH3*", "rev-vdW-DF2": [-0.02, 0.48, 7.8, 8.7, 9.3], "r²SCAN+rVV10": [-0.01, 0.54, 7.2, 8.2, 8.9], "optB88-vdW": [0.05, 0.45, 8.1, 9.0, 9.5], "RPBE": [0.08, 0.44, 8.3, 9.1, 9.6], "bonds_at_the_saddle": "Zr–C 3.12 Å", "log10_prefactor": 12.9}, {"step": "ZrCp2* → Zr(Cp)* + (Cp)*", "rev-vdW-DF2": [-0.43, 0.32, 9.6, 10.2, 10.7], "r²SCAN+rVV10": [-0.42, 0.37, 9.1, 9.8, 10.3], "optB88-vdW": [-0.47, 0.26, 10.3, 10.8, 11.1], "RPBE": [-0.78, 0.04, 12.6, 12.7, 12.7], "bonds_at_the_saddle": "Zr–C 4.22 Å", "log10_prefactor": 13.0}, {"step": "Al* + (Cp)* → Al(Cp)*", "rev-vdW-DF2": [0.04, 0.65, 5.8, 7.0, 7.8], "r²SCAN+rVV10": [-0.01, 0.72, 5.1, 6.4, 7.3], "optB88-vdW": [0.07, 0.67, 5.6, 6.8, 7.7], "RPBE": [-0.08, 0.67, 5.6, 6.8, 7.7], "bonds_at_the_saddle": "Al–C 2.47 Å", "log10_prefactor": 12.7}, {"step": "Al(Cp)* → AlCp(g)", "rev-vdW-DF2": [1.79, 1.79, -2.1, 1.0, 3.2], "r²SCAN+rVV10": [2.12, 2.12, -5.6, -1.9, 0.7], "optB88-vdW": [1.7, 1.7, -1.2, 1.8, 3.8], "RPBE": [1.19, 1.19, 4.3, 6.3, 7.7], "log10_prefactor": 16.7}, {"step": "CH3* → CH2* + H*", "times": "2", "rev-vdW-DF2": [-0.19, 1.27, -0.1, 2.0, 3.5], "r²SCAN+rVV10": [-0.21, 1.28, -0.2, 1.9, 3.4], "optB88-vdW": [-0.19, 1.35, -0.9, 1.3, 2.9], "RPBE": [-0.04, 1.44, -1.8, 0.6, 2.3], "bonds_at_the_saddle": "C–H 1.62 Å", "log10_prefactor": 13.2}, {"step": "CH2* → CH* + H*", "times": "2", "rev-vdW-DF2": [0.4, 1.18, 2.0, 3.9, 5.3], "r²SCAN+rVV10": [0.32, 1.28, 0.9, 3.1, 4.6], "optB88-vdW": [0.4, 1.22, 1.6, 3.6, 5.0], "RPBE": [0.58, 1.36, 0.1, 2.4, 4.0], "bonds_at_the_saddle": "C–H 1.75 Å", "log10_prefactor": 14.3}, {"step": "2 CH* → C2H2*", "times": "4/5", "rev-vdW-DF2": [-0.13, 0.97, 2.0, 3.8, 5.0], "r²SCAN+rVV10": [-0.02, 1.27, -1.2, 1.1, 2.8], "optB88-vdW": [-0.02, 1.03, 1.3, 3.3, 4.6], "RPBE": [-0.18, 0.96, 2.1, 3.9, 5.1], "bonds_at_the_saddle": "C–C 2.19 Å", "log10_prefactor": 12.3}, {"step": "C2H2* → CHC* + H*", "times": "4/5", "rev-vdW-DF2": [0.8, 1.63, -2.1, 0.7, 2.7], "r²SCAN+rVV10": [0.99, 1.89, -4.8, -1.6, 0.7], "optB88-vdW": [0.78, 1.61, -1.8, 0.9, 2.8], "RPBE": [0.84, 1.67, -2.4, 0.4, 2.4], "bonds_at_the_saddle": "C–H 1.92 Å", "log10_prefactor": 15.1}, {"step": "CHC* → C2* + H*", "times": "2/5", "rev-vdW-DF2": [0.36, 0.9, 5.0, 6.5, 7.5], "r²SCAN+rVV10": [0.37, 0.98, 4.1, 5.8, 6.9], "optB88-vdW": [0.32, 0.86, 5.4, 6.8, 7.8], "RPBE": [0.36, 0.92, 4.8, 6.3, 7.4], "bonds_at_the_saddle": "C–H 1.86 Å", "log10_prefactor": 14.4}, {"step": "CHC* + CH* → CHCHC*", "times": "2/5", "rev-vdW-DF2": [-0.54, 0.82, 3.9, 5.4, 6.5], "r²SCAN+rVV10": [-0.48, 0.86, 3.4, 5.1, 6.2], "optB88-vdW": [-0.48, 0.84, 3.6, 5.2, 6.3], "RPBE": [-0.64, 0.81, 3.9, 5.5, 6.5], "bonds_at_the_saddle": "C–C 2.09 Å", "log10_prefactor": 12.6}, {"step": "CHCHC* + C2* → CCHCHCC*", "times": "2/5", "rev-vdW-DF2": [-0.45, 1.0, 1.9, 3.8, 5.1], "r²SCAN+rVV10": [-0.57, 1.06, 1.3, 3.3, 4.7], "optB88-vdW": [-0.47, 1.03, 1.6, 3.5, 4.9], "RPBE": [-0.48, 1.1, 0.9, 2.9, 4.4], "bonds_at_the_saddle": "C–C 2.10 Å", "log10_prefactor": 12.6}, {"step": "CCHCHCC* + H* → CCHCHCHC*", "times": "2/5", "rev-vdW-DF2": [-0.2, 0.8, 4.2, 5.6, 6.7], "r²SCAN+rVV10": [-0.18, 0.96, 2.5, 4.3, 5.6], "optB88-vdW": [-0.2, 0.85, 3.7, 5.3, 6.4], "RPBE": [-0.32, 0.86, 3.6, 5.2, 6.3], "bonds_at_the_saddle": "C–H 1.52 Å", "log10_prefactor": 12.7}, {"step": "CCHCHCHC* → cyclo[CCCHCHCH]*", "times": "2/5", "rev-vdW-DF2": [-0.64, 0.34, 9.3, 10.0, 10.4], "r²SCAN+rVV10": [-0.59, 0.44, 8.2, 9.1, 9.6], "optB88-vdW": [-0.51, 0.4, 8.7, 9.4, 10.0], "RPBE": [-0.65, 0.3, 9.8, 10.3, 10.7], "bonds_at_the_saddle": "C–C 2.25 Å", "log10_prefactor": 13.0}, {"step": "2 H* → H2*", "times": "12/5", "note": "Its top is the highest of several saddles.", "rev-vdW-DF2": [0.5, 1.0, 2.9, 4.7, 6.0], "r²SCAN+rVV10": [0.6, 1.1, 1.8, 3.8, 5.2], "optB88-vdW": [0.48, 1.07, 2.1, 4.1, 5.5], "RPBE": [0.38, 1.03, 2.6, 4.5, 5.8], "bonds_at_the_saddle": "H–H 1.08 Å", "log10_prefactor": 13.5}, {"step": "H2* → H2(g)", "times": "12/5", "rev-vdW-DF2": [0.06, 0.06, 11.4, 11.4, 11.3], "r²SCAN+rVV10": [0.05, 0.05, 11.5, 11.4, 11.4], "optB88-vdW": [0.07, 0.07, 11.3, 11.3, 11.2], "RPBE": [-0.01, 0.0, 12.1, 11.9, 11.8], "log10_prefactor": 11.9}]}, {"dose": "Al(N(CH3)2)3", "sum": "27/10 [Al(N(CH3)2)3]2(g) + Zr(Cp)* + 2/5 cyclo[CCCHCHCH]* → ZrAl3(s) + 7/5 AlCp(g) + Al* + 81/5 CH3NCH2(g) + 77/10 H2(g)", "steps": [{"step": "[Al(N(CH3)2)3]2(g) → 2 Al(N(CH3)2)3*", "times": "27/10", "rev-vdW-DF2": [-3.89, 0.0, 4.7, 4.6, 4.3], "r²SCAN+rVV10": [-4.02, 0.0, 4.7, 4.6, 4.5], "optB88-vdW": [-3.81, 0.0, 4.7, 4.6, 4.5], "RPBE": [-1.46, 0.0, -0.3, -1.7, -2.7]}, {"step": "Al(N(CH3)2)3* → Al(N(CH3)2)2* + N(CH3)2*", "times": "27/5", "rev-vdW-DF2": [-0.73, 0.57, 6.3, 7.3, 8.1], "r²SCAN+rVV10": [-0.74, 0.62, 5.8, 6.9, 7.7], "optB88-vdW": [-0.65, 0.61, 5.8, 7.0, 7.8], "RPBE": [-0.89, 0.6, 6.0, 7.1, 7.9], "bonds_at_the_saddle": "Al–N 2.85 Å", "log10_prefactor": 12.4}, {"step": "Al(N(CH3)2)2* → Al(N(CH3)2)* + N(CH3)2*", "times": "27/5", "rev-vdW-DF2": [0.03, 0.88, 4.6, 6.2, 7.3], "r²SCAN+rVV10": [-0.01, 0.99, 3.3, 5.1, 6.4], "optB88-vdW": [0.06, 0.87, 4.7, 6.3, 7.4], "RPBE": [0.03, 0.84, 5.0, 6.5, 7.6], "bonds_at_the_saddle": "Al–N 3.17 Å", "log10_prefactor": 13.9}, {"step": "Zr(Cp)* → Zr(cyclo[CCHCHCHCH])* + H*", "rev-vdW-DF2": [0.56, 1.76, -4.6, -1.7, 0.4], "r²SCAN+rVV10": [0.59, 1.84, -5.6, -2.5, -0.3], "optB88-vdW": [0.58, 1.83, -5.4, -2.3, -0.1], "RPBE": [0.76, 1.98, -7.0, -3.6, -1.2], "bonds_at_the_saddle": "C–H 1.61 Å", "log10_prefactor": 13.8}, {"step": "Zr(cyclo[CCHCHCHCH])* → Zr* + cyclo[CCHCHCHCH]*", "rev-vdW-DF2": [1.69, 2.29, -10.9, -6.7, -3.7], "r²SCAN+rVV10": [1.77, 2.48, -12.9, -8.3, -5.1], "optB88-vdW": [1.63, 2.25, -10.5, -6.3, -3.4], "RPBE": [1.57, 2.3, -10.9, -6.7, -3.8], "bonds_at_the_saddle": "Zr–C 3.70 Å", "log10_prefactor": 13.5}, {"step": "Al(N(CH3)2)* → Al* + N(CH3)2*", "times": "27/5", "rev-vdW-DF2": [-0.59, 0.61, 7.8, 8.9, 9.6], "r²SCAN+rVV10": [-0.6, 0.76, 6.2, 7.6, 8.6], "optB88-vdW": [-0.57, 0.59, 8.0, 9.1, 9.8], "RPBE": [-0.58, 0.48, 9.1, 10.0, 10.6], "bonds_at_the_saddle": "Al–N 3.12 Å", "log10_prefactor": 14.2}, {"step": "N(CH3)2* → CH3NCH2* + H*", "times": "81/5", "rev-vdW-DF2": [0.98, 1.55, -1.7, 1.0, 2.8], "r²SCAN+rVV10": [1.07, 1.67, -3.0, -0.1, 1.9], "optB88-vdW": [0.95, 1.49, -1.1, 1.4, 3.3], "RPBE": [1.18, 1.46, -0.7, 1.8, 3.5], "bonds_at_the_saddle": "C–H 2.05 Å", "log10_prefactor": 14.6}, {"step": "cyclo[CCCHCHCH]* + H* → cyclo[CCHCHCHCH]*", "times": "2/5", "rev-vdW-DF2": [0.02, 1.0, 2.6, 4.5, 5.8], "r²SCAN+rVV10": [0.03, 0.97, 2.9, 4.7, 6.0], "optB88-vdW": [-0.04, 1.03, 2.3, 4.2, 5.6], "RPBE": [-0.32, 0.94, 3.1, 4.9, 6.2], "bonds_at_the_saddle": "C–H 1.59 Å", "log10_prefactor": 13.2}, {"step": "cyclo[CCHCHCHCH]* + H* → (Cp)*", "times": "7/5", "rev-vdW-DF2": [-0.28, 0.95, 3.2, 4.9, 6.1], "r²SCAN+rVV10": [-0.3, 0.99, 2.8, 4.5, 5.8], "optB88-vdW": [-0.25, 1.07, 1.9, 3.8, 5.2], "RPBE": [-0.3, 1.12, 1.4, 3.4, 4.9], "bonds_at_the_saddle": "C–H 1.67 Å", "log10_prefactor": 13.2}, {"step": "Al* + (Cp)* → Al(Cp)*", "times": "7/5", "values": "as above"}, {"step": "Al(Cp)* → AlCp(g)", "times": "7/5", "values": "as above"}, {"step": "CH3NCH2* → CH3NCH2(g)", "times": "81/5", "rev-vdW-DF2": [1.59, 1.59, 1.7, 4.6, 6.5], "r²SCAN+rVV10": [1.68, 1.68, 0.8, 3.8, 5.9], "optB88-vdW": [1.64, 1.64, 1.2, 4.1, 6.2], "RPBE": [0.67, 0.67, 11.6, 12.7, 13.1], "log10_prefactor": 18.6}, {"step": "2 H* → H2*", "times": "77/10", "values": "as above"}, {"step": "H2* → H2(g)", "times": "77/10", "values": "as above"}, {"step": "Zr* → Zr(s)", "reaction_energy_eV": {"rev-vdW-DF2": -0.55, "r²SCAN+rVV10": -0.43, "optB88-vdW": -0.56, "RPBE": -0.34}}, {"step": "1/3 Zr(s) + Al* → 1/3 ZrAl3(s)", "times": "3", "reaction_energy_eV": {"rev-vdW-DF2": -0.68, "r²SCAN+rVV10": -0.76, "optB88-vdW": -0.66, "RPBE": -0.64}}]}]}, "competing_reactions": {"fastest_steps_of_each_reactant_and_ligand": {"Zr(CH3)2Cp2*": [{"step": "Zr(CH3)2Cp2* → Zr(CH3)2Cp2(g)", "rev-vdW-DF2": [0.76, 0.76, 11.0, 12.2, 13.0], "r²SCAN+rVV10": [0.85, 0.85, 9.9, 11.3, 12.3], "optB88-vdW": [0.83, 0.83, 10.2, 11.5, 12.4], "RPBE": [-0.2, 0.0, 13.0, 13.1, 13.1], "log10_prefactor": 18.8}, {"step": "Zr(CH3)2Cp2* → Zr(CH3)Cp2* + CH3*", "values": "as above"}, {"step": "Zr(CH3)2Cp2* → Zr(cyclo[CCHCHCHCH])(CH3)2(Cp)* + H*", "rev-vdW-DF2": [-0.36, 0.75, 6.2, 7.3, 8.1], "r²SCAN+rVV10": [-0.34, 0.85, 5.2, 6.5, 7.4], "optB88-vdW": [-0.39, 0.8, 5.7, 6.9, 7.7], "RPBE": [-0.06, 1.13, 2.2, 4.0, 5.3], "bonds_at_the_saddle": "C–H 1.42 Å", "log10_prefactor": 13.9}], "Al(N(CH3)2)3*": [{"step": "Al(N(CH3)2)3* → Al(N(CH3)2)2* + N(CH3)2*", "values": "as above"}, {"step": "Al(N(CH3)2)3* → Al(N(CH3)2)3(g)", "rev-vdW-DF2": [2.89, 2.89, -10.4, -5.2, -1.5], "r²SCAN+rVV10": [3.07, 3.07, -12.2, -6.7, -2.8], "optB88-vdW": [2.92, 2.92, -10.7, -5.4, -1.7], "RPBE": [1.16, 1.16, 8.1, 10.1, 11.5], "log10_prefactor": 20.3}], "H2*": [{"step": "H2* → H2(g)", "values": "as above"}, {"step": "H2* → 2 H*", "note": "Its top is the highest of several saddles.", "rev-vdW-DF2": [-0.5, 0.49, 5.4, 6.1, 6.6], "r²SCAN+rVV10": [-0.6, 0.51, 5.2, 6.0, 6.5], "optB88-vdW": [-0.48, 0.59, 4.4, 5.3, 5.9], "RPBE": [-0.38, 0.65, 3.7, 4.7, 5.4], "bonds_at_the_saddle": "H–H 1.08 Å", "log10_prefactor": 10.4}], "CH3*": [{"step": "CH3* → CH2* + H*", "values": "as above"}, {"step": "CH3* → CH3(g)", "rev-vdW-DF2": [2.19, 2.19, -6.6, -2.8, -0.2], "r²SCAN+rVV10": [2.03, 2.03, -5.0, -1.5, 1.0], "optB88-vdW": [2.19, 2.19, -6.7, -2.8, -0.2], "RPBE": [1.84, 1.84, -3.0, 0.2, 2.4], "log10_prefactor": 16.4}], "(Cp)*": [{"step": "(Cp)* → cyclo[CCHCHCHCH]* + H*", "rev-vdW-DF2": [0.28, 1.22, 1.5, 3.5, 4.9], "r²SCAN+rVV10": [0.3, 1.29, 0.8, 2.9, 4.4], "optB88-vdW": [0.25, 1.32, 0.5, 2.7, 4.2], "RPBE": [0.3, 1.41, -0.5, 1.8, 3.4], "bonds_at_the_saddle": "C–H 1.67 Å", "log10_prefactor": 14.2}], "N(CH3)2*": [{"step": "N(CH3)2* → CH3NCH2* + H*", "values": "as above"}, {"step": "N(CH3)2* → CH3N* + CH3*", "rev-vdW-DF2": [-0.1, 2.13, -7.3, -3.5, -0.8], "r²SCAN+rVV10": [-0.07, 2.31, -9.1, -5.0, -2.1], "optB88-vdW": [-0.21, 2.08, -6.7, -3.0, -0.4], "RPBE": [-0.07, 2.15, -7.4, -3.6, -0.9], "bonds_at_the_saddle": "N–C 2.25 Å", "log10_prefactor": 15.3}]}, "the_precursor_alone": {"about": "One dose and purge of the precursor on the clean face at 400 °C, in rev-vdW-DF2's simulation.", "gases_given_off_less_taken_up_per_nm2": {"H2(g)": 3.7, "Zr(CH3)2Cp2(g)": -0.82}, "left_on_each_nm2": {"C*": 0.93, "Zr(cyclo[CCHCHCHCH])*": 0.5, "C2*": 0.43, "cyclo[CCCHCHCH]*": 0.4, "CCHCHCC*": 0.37, "Zr(Cp)*": 0.32}, "one_of_its_routes": "Zr(CH3)2Cp2(g) → Zr(Cp)* + cyclo[CCCHCHCH]* + 4 H2(g) + 2 C*", "steps": [{"step": "Zr(CH3)2Cp2(g) → Zr(CH3)2Cp2*", "values": "as above"}, {"step": "Zr(CH3)2Cp2* → Zr(CH3)Cp2* + CH3*", "values": "as above"}, {"step": "Zr(CH3)Cp2* → ZrCp2* + CH3*", "values": "as above"}, {"step": "ZrCp2* → Zr(Cp)* + (Cp)*", "values": "as above"}, {"step": "(Cp)* → cyclo[CCHCHCHCH]* + H*", "values": "as above"}, {"step": "cyclo[CCHCHCHCH]* → cyclo[CCCHCHCH]* + H*", "rev-vdW-DF2": [-0.02, 0.97, 3.9, 5.4, 6.5], "r²SCAN+rVV10": [-0.03, 0.94, 4.2, 5.6, 6.7], "optB88-vdW": [0.04, 1.06, 2.9, 4.6, 5.8], "RPBE": [0.32, 1.26, 0.8, 2.8, 4.3], "bonds_at_the_saddle": "C–H 1.59 Å", "log10_prefactor": 14.0}, {"step": "CH3* → CH2* + H*", "times": "2", "values": "as above"}, {"step": "CH2* → CH* + H*", "times": "2", "values": "as above"}, {"step": "CH* → C* + H*", "times": "2", "rev-vdW-DF2": [0.66, 1.62, -3.1, -0.2, 1.7], "r²SCAN+rVV10": [0.78, 1.88, -5.8, -2.5, -0.2], "optB88-vdW": [0.62, 1.62, -3.0, -0.2, 1.8], "RPBE": [0.76, 1.75, -4.4, -1.4, 0.8], "bonds_at_the_saddle": "C–H 1.59 Å", "log10_prefactor": 14.0}, {"step": "2 H* → H2*", "times": "4", "values": "as above"}, {"step": "H2* → H2(g)", "times": "4", "values": "as above"}]}, "by_thermodynamics": {"about": "Each reactant's most favourable overall reaction by itself or with the film, whatever its rate, among the calculated solids and this network's gases, by rev-vdW-DF2's free energy at 300 °C.", "Zr(CH3)2Cp2": {"reaction": "44/13 ZrAl3(s) + Zr(CH3)2Cp2(g) → 33/13 Al4C3(s) + 57/13 ZrC(s) + 8 H2(g)", "electronic energy, and free energy at 200, 300 and 400 °C with each gas at 1 bar, in eV": {"rev-vdW-DF2": [-3.85, -8.98, -9.66, -10.37], "r²SCAN+rVV10": [-4.11, -9.24, -9.92, -10.63], "optB88-vdW": [-5.34, -10.47, -11.15, -11.86], "RPBE": [0.51, -4.62, -5.3, -6.01]}, "agreement": "The functionals agree on the sign at 300 °C, where they differ by up to 5.85 eV, or 65% of its mean size."}, "Al(N(CH3)2)3": {"reaction": "60/13 ZrAl3(s) + [Al(N(CH3)2)3]2(g) → 32/13 Al4C3(s) + 6 AlN(s) + 60/13 ZrC(s) + 18 H2(g)", "electronic energy, and free energy at 200, 300 and 400 °C with each gas at 1 bar, in eV": {"rev-vdW-DF2": [-12.5, -25.34, -27.14, -29.0], "r²SCAN+rVV10": [-13.19, -26.04, -27.84, -29.7], "optB88-vdW": [-15.01, -27.85, -29.66, -31.51], "RPBE": [-6.61, -19.45, -21.25, -23.11]}, "agreement": "The functionals agree on the sign at 300 °C, where they differ by up to 8.41 eV, or 32% of its mean size."}, "H2": "none"}, "decomposition_in_the_gas": {"method": "Single points in Gaussian bases in our DFT code, on PBE0-D3(BJ) structures, for the single steps that a search with the learned potential OrbMol-v2 found likeliest. Saddles have transition-state theory's rates, and bonds that break without one a ceiling, from rejoining at every collision. The rates are for 10 Pa of the vapour in 100 Pa of N2, and are forward ones alone, so less is lost where the products rejoin. Surfaces, chains and routes of several steps aren't counted, and can be far faster. Against 5 measured rates of silanes' and aluminium alkyls' eliminations at high pressure, the rates were off by a mean factor of 18.1 in ωB97M-V, 19.8 in PBE0-D3(BJ) and 86.0 in r²SCAN-D4. As free-energy barriers, in ωB97M-V, 8 differences between them of over 0.2 eV (0.68 on average) were 29% off, and 100% had the right sign. So ωB97M-V missed our pass mark (tenfold, with differences under 50% off and 85% right in sign). No transition metal's rate was checked, nor the slowing at low pressure. These rates aren't in the simulation.", "Zr(CH3)2Cp2": {"fastest_at_400_°C": "Zr(CH3)2Cp2 → Zr(CH2)Cp2 + CH4", "doubts": ["Some of these results are doubtful; see the notes after them."], "log10 of the calculated channels' forward rate per second at 200, 300 and 400 °C": {"ωB97M-V": [-6.9, -3.5, -1.0], "PBE0-D3(BJ)": [-4.8, -1.8, 0.4], "r²SCAN-D4": [-4.4, -1.5, 0.7], "ωB97M(2)": [-5.5, -2.4, -0.2]}, "notes_on_the_results": {"doubts": ["The total lacks Zr(CH3)2Cp2 → ZrCp2 + C2H6, which has no rate but may be faster."]}}, "Al(N(CH3)2)3": {"fastest_at_400_°C": "Al(N(CH3)2)3 → AlH(N(CH3)2)2 + CH3NCH2", "doubts": ["These are the rates of the route through single Al(N(CH3)2)3 alone, and neither the vapour's rate nor a ceiling on it: at 300 °C it's mostly oligomers, which may decompose far faster by themselves.", "Some of these results are doubtful; see the notes after them."], "log10 of the calculated channels' forward rate per second at 200, 300 and 400 °C": {"ωB97M-V": [-10.5, -5.0, -1.2], "PBE0-D3(BJ)": [-9.6, -4.3, -0.5], "r²SCAN-D4": [-8.3, -3.2, 0.4], "ωB97M(2)": [-10.5, -5.0, -1.2], "CCSD(T)": [-10.8, -5.3, -1.4]}, "notes_on_the_results": {"doubts": ["The splitting of Al2(N(CH3)2)6 isn't counted as decomposition. In ωB97M-V, under 0.1% of the formula units in 10 Pa are single Al(N(CH3)2)3 at 100 °C, and 16.8% at 400 °C. The total lacks their reactions with each other, and the oligomers' own channels."]}}, "H2": {"fastest_at_400_°C": "H2 → 2 H", "log10 of a ceiling on the calculated channels' forward rate per second at 200, 300 and 400 °C": {"ωB97M-V": [-39.8, -31.6, -25.8], "PBE0-D3(BJ)": [-38.0, -30.1, -24.5], "r²SCAN-D4": [-39.4, -31.3, -25.6], "ωB97M(2)": [-39.8, -31.6, -25.8], "CCSD(T)": [-40.2, -31.9, -26.1]}}}}, "simulated_growth": {"about": "Simulated every 25 °C. Growth is the metal's atoms a nm² in the last cycle, and counts from 0.15. It's unlimited, as in chemical vapour deposition, if it's over 30 or if a dose of the precursor by itself still deposits over a quarter as much after 200 to 1,900 s of it, on the shared steps, which lack any traps or routes that this cycle's add. That deposit may then still be changing, by tenfold or more. What one reactant deposits otherwise is named at about that share, and etching is a net loss of the metal. Such rates assume an endless supply of gas. Self-limited growth needn't be saturated, since the cycle may clear the residues that stop a reactant by itself. A window is where growth is self-limited, the metal's share of the deposit is within 9 at.% of the film's, the precursor doesn't go on depositing with its residues, and no foreign solid is named. One is named only if it's favoured at the end of every dose (in unlimited growth, of the precursor's), among the elements and the incomplete set of compounds, nearly all binary, that were calculated. The face also has to hold over one atom a nm² of each of its foreign elements, even if only in whole ligands, so a solid may be favoured within a window too. Of several, the one that gains most for each of its atoms is named, though another may be more stable. All four functionals put every checked deposition from a halide, a carbonyl or RuO4 too far uphill, by about half of its enthalpy's mean size, so a lack of growth, or etching, may be false even where they agree.", "doubt": "The precursor's carbon has no sink in the model's main runs, so any that stays shuts the face, and limits the growth by assumption. A lack of deposition by the precursor alone, or a window's upper end, is therefore no sign that it's stable. In the other limit, if its carbon can also become graphite with no barrier, which may be too easy, the precursor alone first goes on depositing at 500 °C in rev-vdW-DF2. Only bare C atoms and chains become graphite, so any other fragments can jam the face, and delay that by over 100 K. Near or below the simulated amounts of N*, DFT's layers rebuild the face or react, so their saturation is unsure, and a real face may go on reacting.", "rev-vdW-DF2": {"outcomes": {"50 °C": "no growth of ZrAl3, with solid ZrN favoured", "75 °C": "no growth of ZrAl3, with solid ZrC favoured", "100 to 150 °C": "no growth of ZrAl3, with solid ZrN favoured", "175 to 300 °C": "no growth of ZrAl3, with solid AlN favoured", "325 to 350 °C": "the cycles deposit an excess of the co-reactant's metal, with solid AlN favoured", "375 to 400 °C": "the cycles deposit an excess of the co-reactant's metal, with solid AlN favoured; the co-reactant by itself, from the clean face, goes on depositing its own metal", "425 to 450 °C": "the equations couldn't be integrated", "475 to 550 °C": "the cycles deposit an excess of the co-reactant's metal, off the film's composition, with solid AlN favoured; the co-reactant by itself, from the clean face, goes on depositing its own metal", "575 to 650 °C": "the equations couldn't be integrated"}, "°C": [100, 150, 200, 250, 300, 350, 400], "Zr in a cycle": [0, 0, 0, 0, 0, 0, 0], "Al in a cycle": [0, 0, 0.15, 0, 0, 6.7, 78], "Zr from the precursor alone, with no sink for its carbon": [0, 0, 0, 0, 0, 0, 0], "Zr from the precursor alone, if its residues can form solids, and its carbon graphite, with no barrier": [0, 0, 0, 0, 0, 0, 0], "atoms from Al(N(CH3)2)3 alone, in one dose after a long exposure of the clean face": [0, 0, 0, 0.024, 0, 0.025, 55], "still_changing_in_the_last_cycle": "200 and 325 to 375 °C", "C left in broken ligands by its first dose": [1.0, 3.5, 5.2, 5.2, 5.5, 6.9, 8.2], "at_300_°C_where_the_cycles_give_no_growth": {"left_on_each_nm2": {"Al*": 10, "N*": 10, "Zr(Cp)*": 1.5, "cyclo[CCCHCHCH]*": 0.49}, "most_limiting_step": "The face is still slowly filling with C, of which the doses remove less than they bring."}}, "r²SCAN+rVV10": {"outcomes": {"50 °C": "no growth of ZrAl3", "75 to 350 °C": "no growth of ZrAl3, with solid AlN favoured", "375 to 400 °C": "the cycles deposit an excess of the co-reactant's metal, with solid AlN favoured", "425 to 500 °C": "the cycles deposit an excess of the co-reactant's metal, with solid AlN favoured; the co-reactant by itself, from the clean face, goes on depositing its own metal", "525 to 650 °C": "the equations couldn't be integrated"}, "°C": [100, 150, 200, 250, 300, 350, 400], "Zr in a cycle": [0, 0, 0, 0, 0, 0, 0], "Al in a cycle": [0, 0, 0, 0.21, -0.0055, 0.027, 12], "Zr from the precursor alone, with no sink for its carbon": [0, 0, 0, 0, 0, 0, 0], "Zr from the precursor alone, if its residues can form solids, and its carbon graphite, with no barrier": [0, 0, 0, 0, 0, 0, 0], "atoms from Al(N(CH3)2)3 alone, in one dose after a long exposure of the clean face": [0, 0, 0, 0.15, 0, 0, 0.028], "still_changing_in_the_last_cycle": "200 to 250, 300 and 350 to 450 °C", "where_the_film_loses_almost_only_Al,_which_can't_last": "275 °C", "C left in broken ligands by its first dose": [0.16, 4.3, 5.9, 6.2, 6.3, 6.7, 7.4], "at_350_°C_where_the_cycles_give_no_growth": {"left_on_each_nm2": {"N*": 10, "Al*": 6.6, "Zr(Cp)*": 2.2, "Zr(cyclo[CCHCHCHCH])*": 0.27}, "most_limiting_step": "The face is still slowly filling with C, of which the doses remove less than they bring."}}, "optB88-vdW": {"outcomes": {"50 to 125 °C": "no growth of ZrAl3, with solid ZrN favoured", "150 to 325 °C": "no growth of ZrAl3, with solid AlN favoured", "350 to 375 °C": "the cycles deposit an excess of the co-reactant's metal, with solid AlN favoured", "400 to 450 °C": "the cycles deposit an excess of the co-reactant's metal, with solid AlN favoured; the co-reactant by itself, from the clean face, goes on depositing its own metal", "475 to 625 °C": "the cycles deposit an excess of the co-reactant's metal, off the film's composition, with solid AlN favoured; the co-reactant by itself, from the clean face, goes on depositing its own metal", "650 °C": "the cycles deposit an excess of the co-reactant's metal, off the film's composition; the co-reactant by itself, from the clean face, goes on depositing its own metal"}, "°C": [100, 150, 200, 250, 300, 350, 400], "Zr in a cycle": [0, 0, 0, 0, 0, 0, 0.0098], "Al in a cycle": [0, 0, 0.17, 0, 0, 2.7, 5.4], "Zr from the precursor alone, with no sink for its carbon": [0, 0, 0, 0, 0, 0, 0], "Zr from the precursor alone, if its residues can form solids, and its carbon graphite, with no barrier": [0, 0, 0, 0, 0, 0, 0], "atoms from Al(N(CH3)2)3 alone, in one dose after a long exposure of the clean face": [0, 0, 0.0098, -0.2, 0, 0, 5.9], "still_changing_in_the_last_cycle": "200 and 350 to 375 °C", "C left in broken ligands by its first dose": [0.1, 2.2, 5.0, 6.0, 6.3, 6.7, 8.0], "at_325_°C_where_the_cycles_give_no_growth": {"left_on_each_nm2": {"Al*": 13, "N*": 10, "Zr(Cp)*": 2.2, "C*": 0.62}, "most_limiting_step": "The face is still slowly filling with C, of which the doses remove less than they bring."}}, "RPBE": {"outcomes": {"50 °C": "no growth of ZrAl3", "75 °C": "no growth of ZrAl3, with solid AlN favoured", "100 °C": "no growth of ZrAl3, with solid ZrN favoured", "125 °C": "no growth of ZrAl3, with solid ZrC favoured", "150 to 175 °C": "no growth of ZrAl3, with solid AlN favoured", "200 to 275 °C": "no growth of ZrAl3; the co-reactant by itself, from the clean face, goes on depositing its own metal", "300 to 650 °C": "the cycles deposit an excess of the co-reactant's metal; the co-reactant by itself, from the clean face, goes on depositing its own metal"}, "°C": [100, 150, 200, 250, 300, 350, 400], "Zr in a cycle": [0, 0, 0, 0, 0, 0, 0], "Al in a cycle": [0, 0, 0.78, 0.76, 2.0, 410, 740], "Zr from the precursor alone, with no sink for its carbon": [0, 0, 0, 0, 0, 0, 0], "Zr from the precursor alone, if its residues can form solids, and its carbon graphite, with no barrier": [0, 0, 0, 0, 0, 0, 0], "atoms from Al(N(CH3)2)3 alone, in one dose after a long exposure of the clean face": [0, 0, 0.27, 0.76, 260, 350, 710], "still_changing_in_the_last_cycle": "300 to 325 °C", "where_the_film_loses_almost_only_Al,_which_can't_last": "125 °C", "C left in broken ligands by its first dose": [0, 0, 0, 0, 0, 0, 0], "at_275_°C_where_the_cycles_give_no_growth": {"left_on_each_nm2": {"Al*": 12, "N*": 0.059}}}, "rev-vdW-DF2, if every adsorbate crowds every other": {"50 °C": "no growth of ZrAl3, with solid ZrN favoured", "75 to 100 °C": "no growth of ZrAl3, with solid ZrC favoured", "125 °C": "no growth of ZrAl3, with solid AlN favoured", "150 to 200 °C": "no growth of ZrAl3, with solid ZrC favoured", "225 to 250 °C": "no growth of ZrAl3, with solid ZrN favoured", "275 to 325 °C": "no growth of ZrAl3, with solid AlN favoured", "350 to 525 °C": "no growth of ZrAl3, with solid ZrN favoured", "550 to 575 °C": "self-limited growth, with solid ZrN favoured", "600 to 625 °C": "self-limited growth", "650 °C": "the cycles deposit an excess of the co-reactant's metal; the co-reactant by itself, from the clean face, goes on depositing its own metal"}}, "one_simulated_cycle": {"about": "Cycle 100 of rev-vdW-DF2's simulation at 400 °C, on each nm². Only the largest amounts are given.", "doses": [{"dose": "Zr(CH3)2Cp2", "gases_given_off_less_taken_up": {"H2(g)": 0.14, "N2(g)": 0.0062}, "left_after_its_purge": {"Al*": 10, "N*": 10, "Zr(cyclo[CCHCHCHCH])*": 1.6, "Zr(Cp)*": 0.54, "C*": 0.062}, "change_in_solids": {"Al(s)": 0.044}}, {"dose": "Al(N(CH3)2)3", "gases_given_off_less_taken_up": {"CH3NCH2(g)": 3500, "AlH(N(CH3)2)2(g)": 3200, "Al(N(CH3)2)3(g)": -3200, "H2(g)": 120, "[Al(N(CH3)2)3]2(g)": -88, "HCN(g)": 1.6, "Al(N(CH3)2)2(CH3)(g)": 1.3}, "left_after_its_purge": {"Al*": 10, "N*": 10, "Zr(cyclo[CCHCHCHCH])*": 1.4, "Zr(Cp)*": 0.76, "C*": 0.22}, "change_in_solids": {"Al(s)": 78}}, {"dose": "H2", "gases_given_off_less_taken_up": {"H2(g)": -0.12, "HCN(g)": 0.069, "AlCp(g)": 0.031, "N2(g)": 0.013, "C2H2(g)": 0.011}, "left_after_its_purge": {"Al*": 10, "N*": 10, "Zr(cyclo[CCHCHCHCH])*": 1.4, "Zr(Cp)*": 0.76}, "change_in_solids": {"Al(s)": -0.035}}]}, "simulated_window_up_to_400_°C": {"rev-vdW-DF2": "none", "r²SCAN+rVV10": "none", "optB88-vdW": "none", "RPBE": "none", "agreement": "No functional has one.", "rev-vdW-DF2, if every adsorbate crowds every other": "none"}}